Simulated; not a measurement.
{"formula": "CsK2BiI6", "space_group": "R3", "property": "orbital make-up of the electronic states", "method": {"name": "r²SCAN+rVV10, with Löwdin's projections of the states", "program": "our DFT code", "known_error": "In our tests on 61 crystals, our DFT code and VASP agreed within 0.05 eV on a centre and 1 point on a share nine times in ten, but another choice of orbitals often changes a share by 10 to 60% of itself, and typically moves a centre by 0.1 eV, or by 0.3 for an early metal's d and 0.7 for a metal's p."}, "notes": ["Our DFT code projects the states on free atoms' orbitals, made orthogonal by Löwdin's method, and our own script averages over energy, so counts and shares are approximate.", "A shell's centre is the mean energy of the middle 80% of its filled states, over all its element's atoms, and its marks are the means around their 10% and 90% points. Its count includes its share of the bonds, so a formally empty shell has one too.", "Energies are from the valence-band top, and states are counted down to −17 eV. A shell may have gaps between its marks, so its centre is a mean and needn't be a level. Weight in a distant band can pull a mark far out, and the centre too.", "The shares of the highest filled and the lowest empty state are means over any states that are degenerate with them. Those within 0.3 eV can differ, since a flatter band nearby can outweigh that state.", "The rest of the states lies in shells that aren't named, such as most elements' outer s, or in no orbital, as between the atoms. Most metals' empty p shells aren't projected on, so their neighbours' counts and shares take in part of that weight.", "The empty d shell of Cs isn't projected on, so the other atoms' shares take in part of that weight.", "These states are calculated without spin–orbit coupling, which would split Bi 6p, Cs 5p and I 5p.", "The remaining notes are on the crystal's structure and ground state.", "Without spin–orbit coupling, the gap in r²SCAN+rVV10 of a compound of Pb, Bi or Po can be far wider than the real one, as it is in PbTe and Bi₂Te₃.", "With spin–orbit coupling a gap in r²SCAN+rVV10 is usually too narrow, so it needn't be nearer the real one than the gap without."], "values": {"filled_shells": {"Cs 5p": {"electrons_per_atom": 6.0, "centre_eV": -7.11, "lower_mark_eV": -7.2, "upper_mark_eV": -7.1}, "K 3p": {"electrons_per_atom": 6.0, "centre_eV": -12.43, "lower_mark_eV": -12.5, "upper_mark_eV": -12.2}, "Bi 6s": {"electrons_per_atom": 2.0, "centre_eV": -9.76, "lower_mark_eV": -11.9, "upper_mark_eV": -4.1}, "Bi 6p": {"electrons_per_atom": 2.2, "centre_eV": null, "lower_mark_eV": null, "upper_mark_eV": -2.4}, "I 5p": {"electrons_per_atom": 5.5, "centre_eV": -0.72, "lower_mark_eV": -2.1, "upper_mark_eV": -0.1}}, "shares_within_0.3_eV_of_the_valence_band_top_percent": {"I 5p": 97, "Bi 6s": 2, "the rest": 1}, "shares_within_0.3_eV_of_the_conduction_band_bottom_percent": {"Bi 6p": 55, "I 5p": 31, "the rest": 13}, "shares_of_the_highest_filled_state_percent": {"I 5p": 94, "Bi 6s": 5, "the rest": 1}, "shares_of_the_lowest_empty_state_percent": {"Bi 6p": 54, "I 5p": 29, "the rest": 17}}, "structure": {"cell": {"a": 8.717, "c": 22.582}, "sites": [["Cs", "3a", 0, 0, 0], ["K", "3a", 0, 0, 0.1978], ["K", "3a", 0, 0, 0.7248], ["Bi", "3a", 0, 0, 0.525], ["I", "9b", 0.05, 0.3614, 0.1134], ["I", "9b", 0.0813, 0.7118, 0.2762]], "relaxed_in": "r²SCAN+rVV10", "starting_structure": "a calculated one from the Alexandria database"}, "ground_state": {"method": "r²SCAN+rVV10", "program": "our DFT code", "energy_above_hull_meV_per_atom": 63, "magnetic_order": "none"}, "notes_on_the_results": {"notes": ["Part of Bi 6p lies far down, among the s bands, which pull its lower mark down to −9.2 eV, and can pull its centre too, which comes out at −2.93 eV, so neither is given as a value.", "The highest energy at which Cs 5p holds most of the states is −7.07 eV, and the next band begins 4.45 eV above that. The highest energy at which K 3p holds most of the states is −12.32 eV, and the next band begins 0.30 eV above that."]}, "run_times": {"this_property": ["Our DFT code, r²SCAN+rVV10 single point with density of states (10 atoms, 4×4×4 k-mesh, 8×8×8 k-mesh for the density of states): 80 s on 16 vCPUs (Intel Xeon)."]}}